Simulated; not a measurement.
{"formula": "MgRuF6", "space_group": "P-31c", "property": "a calculation that gave no result", "of": {"calculation": "magnetocrystalline anisotropy", "settings": {"functional": "r2SCAN", "self-consistent": false}}, "method": {"name": "magnetocrystalline anisotropy, for the crystal as relaxed in r²SCAN", "program": "dft"}, "notes": ["The remaining notes are on the crystal's structure and ground state.", "r²SCAN can choose the wrong magnetic order, or give one to a crystal that really has none."], "caution": "The crystal's structure or ground state is in some doubt; see the notes after the results.", "structure": {"cell": {"a": 4.913, "c": 9.283}, "sites": [["Mg", "2c", "1/3", "2/3", 0.25], ["Ru", "2b", 0, 0, 0], ["F", "12i", 0.0231, 0.327, 0.1226]], "relaxed_in": "r²SCAN", "starting_structure": "a calculated one from the Alexandria database"}, "ground_state": {"method": "r²SCAN", "program": "dft", "energy_above_hull_meV_per_atom": 9, "magnetic_order": "antiferromagnetic"}, "notes_on_the_results": {"notes": ["The anisotropy is not settled, since second variation couldn't be solved, and self-consistent runs alone aren't made for an order of so low a symmetry. The finest k-mesh has 54 points, with a smearing of 0.05 eV.", "The remaining notes are on the crystal's structure and ground state.", "The crystal lies 9 meV per atom above another structure of this formula, one built by analogy in space group R-3.", "A distortion to a lower symmetry strains the crystal by up to 0.4% and shifts atoms by up to 0.02 Å, which is averaged out in the structure that is given.", "Without a U, the gap in r²SCAN of a compound with moments on an open d shell can be several times too narrow.", "The ground state leaves out spin–orbit coupling, which is strong on Ru, and can change or remove the moments, and with them the order and any gap."]}, "run_times": {"this_calculation": ["r²SCAN single point with force-theorem magnetic anisotropy, stopped by an error (32 atoms, 54 k-points, spin-polarised): 1.8 min on 16 vCPUs (AMD EPYC).", "r²SCAN single point (32 atoms, 54 k-points, spin-polarised): 37 s on 16 vCPUs (AMD EPYC).", "pymatgen, Ewald sums of magnetic dipoles: 2 s on 4 vCPUs (AMD EPYC).", "Together these used 39 vCPU-minutes."]}}